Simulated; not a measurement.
{"formula": "Pd5Pt4Si4", "space_group": "I4/m", "property": "orbital make-up of the electronic states", "method": {"name": "r²SCAN, with Löwdin's projections of the states", "program": "our DFT code", "known_error": "In our tests on 61 crystals, our DFT code and VASP agreed within 0.05 eV on a centre and 1 point on a share nine times in ten, but another choice of orbitals often changes a share by 10 to 60% of itself, and typically moves a centre by 0.1 eV, or by 0.3 for an early metal's d and 0.7 for a metal's p."}, "notes": ["Our DFT code projects the states on free atoms' orbitals, made orthogonal by Löwdin's method, and our own script averages over energy, so counts and shares are approximate.", "A shell's centre is the mean energy of the middle 80% of its filled states, over all its element's atoms, and its marks are the means around their 10% and 90% points. Its count includes its share of the bonds, so a formally empty shell has one too.", "Energies are from the Fermi level, and states are counted down to −12 eV, or −17 for Si 3p. A shell may have gaps between its marks, so its centre is a mean and needn't be a level. Weight in a distant band can pull a mark far out, and the centre too.", "Densities of states are of both spins, and are converged to about 5%, except beside narrow peaks and in dips. Those at the Fermi level are averaged over about 0.1 eV, so beside a steep edge they take in its tail.", "The rest of the states lies in shells that aren't named, such as most elements' outer s, or in no orbital, as between the atoms. Most metals' empty p shells aren't projected on, so their neighbours' counts and shares take in part of that weight.", "These states are calculated without spin–orbit coupling, which would split Pt 5d."], "structure": {"cell": {"a": 9.91, "c": 3.825}, "sites": [["Pd", "2a", 0, 0, 0], ["Pd", "8h", 0.314, 0.3803, 0], ["Pt", "8h", 0.1131, 0.6021, 0], ["Si", "8h", 0.0757, 0.2411, 0]], "relaxed_in": "r²SCAN", "starting_structure": "a calculated one from the Alexandria database"}, "values": {"filled_shells": {"Pd 4d": {"electrons_per_atom": 9.3, "centre_eV": -3.49, "lower_mark_eV": -5.8, "upper_mark_eV": -1.6}, "Pt 5d": {"electrons_per_atom": 9.0, "centre_eV": -4.07, "lower_mark_eV": -6.7, "upper_mark_eV": -1.6}, "Si 3p": {"electrons_per_atom": 2.7, "centre_eV": -5.01, "lower_mark_eV": -7.3, "upper_mark_eV": -1.1}}, "states_at_the_fermi_level_per_eV_per_atom": 0.23, "mean_states_per_eV_per_atom_in_ranges_from_the_fermi_level": {"−1.5 to 0 eV": 0.49, "−0.3 to 0 eV": 0.31, "0 to 0.3 eV": 0.24, "0 to 1.5 eV": 0.31}, "shares_at_the_fermi_level_percent": {"Si 3p": 29, "Pd 4d": 28, "Pt 5d": 23, "the rest": 20}, "states_at_the_fermi_level_per_eV_per_atom_of_its_element": {"Pd 4d": 0.17, "Pt 5d": 0.17, "Si 3p": 0.21}}, "ground_state": {"method": "r²SCAN", "program": "our DFT code", "energy_above_hull_meV_per_atom": 95, "magnetic_order": "none"}, "notes_on_the_results": {"notes": ["Within 1.5 eV of the Fermi level the density of states, per eV and atom and averaged over about 0.1 eV, is highest (0.96) at the lower end of that range. Within 1.5 eV of the Fermi level it is lowest (0.23) at +0.35 eV."]}, "run_times": {"this_property": ["Our DFT code, r²SCAN single point with density of states (13 atoms, 10×10×10 k-mesh, 18×18×18 k-mesh for the density of states): 2.6 min on 16 vCPUs (Intel Xeon)."]}}